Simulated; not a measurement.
{"formula": "BaZrO3", "space_group": "R-3", "property": "band gap", "method": {"name": "HSE06, without phonons or spin–orbit coupling, but for the values that name the coupling", "program": "dft", "known_error": "In our tests on crystals other than halides to which it gave 4 to 6 eV, HSE06 missed 14 measured band gaps by 0.4 eV on average, nearly always too narrow, and 28 edges of absorption by as much, either way."}, "notes": ["HSE06's band edges were sought on its k-mesh, at points where the ground state's bands lie at or near their edges, and where its own levels pointed to a narrower gap. So a place that symmetry doesn't fix is usually taken from those bands, and is only rough.", "Coordinates of k are in the reciprocal axes of the conventional cell."], "caution": "The crystal's structure or ground state is in some doubt; see the notes after the results.", "values": {"band_gap_eV": 5.88, "gap_type": "indirect", "valence_top_at": "near k = (0.29, 0.43, 0.43)", "conduction_bottom_at": "Γ", "least_direct_gap_eV": 5.97, "least_direct_gap_at": "Γ", "band_gap_with_spin_orbit_eV": 5.88}, "measured": ["Measured on BaZrO3 (cubic perovskite, Pm-3m): band gap 5.33 eV.", "Measured on BaZrO3 (perovskite, Pm-3m): band gap 5.0 eV (powder, optical spectroscopy).", "Measured on BaZrO3 (Pm-3m): band gap 5.1 eV (powder, UV-vis diffuse reflectance).", "Measured on BaZrO3 (cubic perovskite, Pm-3m): smallest direct gap 4.89 eV (UV-visible transmittance)."], "structure": {"cell": {"a": 5.767, "c": 17.067}, "sites": [["Ba", "6c", 0, 0, 0.1295], ["Zr", "6c", 0, 0, 0.3429], ["O", "18f", 0.0115, 0.4225, 0.929]], "relaxed_in": "r²SCAN", "starting_structure": "a calculated one from the Open Quantum Materials Database"}, "ground_state": {"method": "r²SCAN", "program": "dft", "energy_above_hull_meV_per_atom": 126, "band_gap_eV": 4.95, "magnetic_order": "none"}, "notes_on_the_results": {"notes": ["Spin–orbit coupling doesn't change the gap in r²SCAN on this structure, and so is taken not to change HSE06's.", "The remaining notes are on the crystal's structure and ground state.", "The crystal lies 126 meV per atom above another structure of this formula, one from the Materials Project in space group I4/mcm."]}, "run_times": {"this_property": ["HSE06 single point with band energies (10 atoms, 50 k-points, bands at 5 k-points): 13 s on 16 vCPUs (AMD EPYC).", "r²SCAN+SOC single point with band energies (10 atoms, 4×4×4 k-mesh, with a search for the band edges over many further k-points): 9 s on 16 vCPUs (AMD EPYC).", "Together these used 5.9 vCPU-minutes.", "Of these, the runs added for a study of the band edges with spin–orbit coupling (methods run: r²SCAN+SOC) used 2.4 vCPU-minutes.", "A calculation may also rest on runs that weren't added for it."]}}